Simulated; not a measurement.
{"formula": "Zn4SeS3", "space_group": "P-43m", "property": "a dopant's or impurity's charge states, levels and formation energy", "of": {"defect": "Re on Zn's site"}, "series": ["Guests on Zn's site in Zn4SeS3 (P-43m)", "Re on Zn's site in different crystals"], "results": {"r²SCAN": {"method": {"name": "r²SCAN supercell at one k-point, searched from several starting structures in PBEsol, corrected for its size, and set against HSE06's band edges, with the energies of the states that are stable or nearly so from a larger supercell of 96 atoms", "program": "VASP 6.6.1 for the supercells and the alignment of the band edges, and our DFT code for the host's permittivities, gap in HSE06 and competing phases, with our own scripts for the search, the relaxations and the size correction", "known_error": "As it's run here, against 33 measured levels of 4d and 5d metals on a site (21 in Si or Ge), this method was 0.18 eV off on average, or 14% of the gap (35% at worst), and mostly too high, where guessing mid-gap is 26% off. Any that it didn't find in the gap (5) count as at its edge. That passed our mark. The tests of the method as it's run here weren't blind: the calculation, and our rules for which values count, were refined after results on those cases had been seen, though nothing was fitted to them. Formation energies were checked only for 8 interstitial 3d metals in Si, and were 0.43 eV (16%) from measured ones on average, and mostly too low.", "formation_energies": "They are VASP's, all lowered by 0.01 eV, which is our DFT code's difference from it on single points at a charge of +1, each with its own elements. That is because VASP's PAW files here are lighter."}, "values": {"host_band_gap_in_HSE06_eV": 3.03, "stable_charges": [3, 2, 1, 0, -1], "transition_levels": [{"charges": "+3/+2", "above_valence_band_eV": 0.21, "below_conduction_band_eV": 2.82}, {"charges": "+2/+1", "above_valence_band_eV": 0.76, "below_conduction_band_eV": 2.28}, {"charges": "+1/0", "above_valence_band_eV": 2.01, "below_conduction_band_eV": 1.02}, {"charges": "0/-1", "above_valence_band_eV": 2.83, "below_conduction_band_eV": 0.2}], "formation_energy_with_fermi_level_at_valence_band_top_eV": {"+4": 2.61, "+3": 1.74, "+2": 1.95, "+1": 2.7, "0": 4.72, "-1": 7.55, "-2": 10.82, "-3": 14.52}, "formation_energy_with_fermi_level_in_mid_gap_eV": 4.22, "growth_for_these_energies": {"chemical_potentials_from_elements_at_0_K_eV": {"Re": 0.0, "Zn": 0.0}}, "unpaired_electrons": {"+3": 2, "+2": 1, "+1": 0, "0": null, "-1": 4}, "capture_of_a_carrier": {"charge_before": 2, "captures": "electron", "zero_phonon_line_eV": 2.28, "relaxation_energy_eV": 0.24, "mean_phonon_energy_meV": 26, "huang_rhys_factor": 9.3, "classical_barrier_to_nonradiative_capture_eV": 4.22, "emission_peak_if_radiative_eV": 2.03, "emission_width_at_300_K_eV": 0.28}}, "bader_charges": {"method": "Bader's partition of r²SCAN's density in our DFT code, on VASP's structures and spins, in units of e. They are usually much smaller than formal charges.", "by_the_cell's_charge": {"+3": {"guest": 1.32, "atom_that_it_replaces": 0.93, "nearest_neighbours": [{"element": "Se", "count": 1, "mean_charge": -0.55, "in_the_perfect_crystal": -0.84}, {"element": "S", "count": 3, "mean_charge": -0.74, "in_the_perfect_crystal": -0.97}]}, "+2": {"guest": 1.18, "atom_that_it_replaces": 0.93, "nearest_neighbours": [{"element": "Se", "count": 1, "mean_charge": -0.63, "in_the_perfect_crystal": -0.84}, {"element": "S", "count": 3, "mean_charge": -0.8, "in_the_perfect_crystal": -0.97}]}, "+1": {"guest": 1.02, "atom_that_it_replaces": 0.93, "nearest_neighbours": [{"element": "Se", "count": 1, "mean_charge": -0.69, "in_the_perfect_crystal": -0.84}, {"element": "S", "count": 3, "mean_charge": -0.86, "in_the_perfect_crystal": -0.97}]}, "0": {"guest": 0.87, "atom_that_it_replaces": 0.93, "nearest_neighbours": [{"element": "Se", "count": 1, "mean_charge": -0.82, "in_the_perfect_crystal": -0.84}, {"element": "S", "count": 3, "mean_charge": -0.96, "in_the_perfect_crystal": -0.97}]}, "−1": {"guest": 0.64, "atom_that_it_replaces": 0.93, "nearest_neighbours": [{"element": "Zn", "count": 2, "mean_charge": 0.84, "in_the_perfect_crystal": 0.94}, {"element": "Se", "count": 1, "mean_charge": -0.84, "in_the_perfect_crystal": -0.84}, {"element": "S", "count": 3, "mean_charge": -0.96, "in_the_perfect_crystal": -0.97}]}}}, "second_code": {"method": "Our DFT code repeated the stable states in r²SCAN as single points on VASP's structures and spins, with its own PAW files and its own energies of the elements. It then searched each for a lower electronic state, with the spin free and the atoms held. The structures, the band edges, any change in a larger supercell and any hydrogen-like estimate are taken from the first calculation, so those aren't checked.", "levels_above_valence_band": {"(+3/+2)": {"VASP_eV": 0.21, "dft_eV": 0.24, "difference_as_percent_of_the_gap": 1.1}, "(+2/+1)": {"VASP_eV": 0.76, "dft_eV": 0.8, "difference_as_percent_of_the_gap": 1.3}, "(+1/0)": {"VASP_eV": 2.01, "dft_eV": 2.02, "difference_as_percent_of_the_gap": 0.2}, "(0/−1)": {"VASP_eV": 2.83, "dft_eV": 2.84, "difference_as_percent_of_the_gap": 0.2}}, "formation_energy_from_the_elements_in_mid_gap": {"VASP_eV": 4.23, "dft_eV": 4.22, "difference_as_percent": -0.3}, "search_by_charge": {"+3": "It found no state more than 0.05 eV lower.", "+2": "It found no state more than 0.05 eV lower.", "+1": "It found no state more than 0.05 eV lower.", "0": "It found no state more than 0.05 eV lower.", "−1": "It found no state more than 0.05 eV lower."}}, "g0w0": {"method": "Our DFT code ran G₀W₀ from r²SCAN, without spin–orbit coupling, on the host's own cell, with a k-mesh of 3×3×3, and on the defect's closed shells, with the supercell's 48 sites and one k-point. A closed shell's quasiparticle gives the level with the atoms held, and our own code corrects that for the cell's size, taking its charge as a point. VASP's energy of the relaxation that follows is added where an electron leaves, and subtracted where one arrives. A level that takes several electrons at once is the mean of its steps. These levels weren't converged in the cell's size or checked against measurements, and a d or f level can depend strongly on the functional from which G₀W₀ starts.", "host's_gap_eV": 3.4, "levels": {"(+2/+1)": {"r²SCAN's_level_as_percent_of_HSE06's_gap": 25, "G₀W₀'s_level_above_its_valence_band_eV": 1.05, "as_percent_of_its_gap": 31, "steps": [{"from_charge": 1, "to_charge": 2, "G₀W₀'s_level_with_the_atoms_held_eV": 0.72, "r²SCAN's_relaxation_energy_eV": 0.29, "change_in_a_larger_supercell_eV": 0.04}]}}}}, "HSE06": {"method": {"name": "HSE06 supercell at one k-point, with the atoms relaxed from where r²SCAN left them after a search in PBEsol, and also from where the other hybrid did, and corrected for its size, with r²SCAN's changes of energy in a larger supercell of 96 atoms", "program": "Our DFT code, after the semilocal runs in VASP 6.6.1, with our own scripts for the search, the relaxations and the size correction", "known_error": "As it's run here, against 33 measured levels of 4d and 5d metals on a site (21 in Si or Ge), this method was 0.12 eV off on average, or 10% of the gap (32% at worst), and mostly too high, where guessing mid-gap is 26% off. Any that it didn't find in the gap (6) count as at its edge. That passed our mark. The tests of the method as it's run here weren't blind: the calculation, and our rules for which values count, were refined after results on those cases had been seen, though nothing was fitted to them."}, "values": {"host_band_gap_eV": 3.03, "stable_charges": [3, 2, 1, 0, -1], "transition_levels": [{"charges": "+3/+2", "above_valence_band_eV": 0.09, "below_conduction_band_eV": 2.94}, {"charges": "+2/+1", "above_valence_band_eV": 0.68, "below_conduction_band_eV": 2.36}, {"charges": "+1/0", "above_valence_band_eV": 1.86, "below_conduction_band_eV": 1.18}, {"charges": "0/-1", "above_valence_band_eV": 2.99, "below_conduction_band_eV": 0.04}], "capture_of_a_carrier": {"charge_before": 2, "captures": "electron", "zero_phonon_line_eV": 2.36, "relaxation_energy_eV": 0.27, "mean_phonon_energy_meV": 30, "huang_rhys_factor": 9.0, "classical_barrier_to_nonradiative_capture_eV": 3.97, "emission_peak_if_radiative_eV": 2.08, "emission_width_at_300_K_eV": 0.3}}}, "DD-RSH-CAM": {"method": {"name": "DD-RSH-CAM supercell at one k-point, with the atoms relaxed from where r²SCAN left them after a search in PBEsol, and also from where the other hybrid did, and corrected for its size, with r²SCAN's changes of energy in a larger supercell of 96 atoms", "program": "Our DFT code, after the semilocal runs in VASP 6.6.1, with our own scripts for the search, the relaxations and the size correction", "known_error": "As it's run here, against 31 measured levels of 4d and 5d metals on a site (21 in Si or Ge), this method was 0.17 eV off on average, or 13% of the gap (32% at worst), and mostly too high, where guessing mid-gap is 25% off. Any that it didn't find in the gap (6) count as at its edge. That passed our mark. It gave no value for 2 more. The tests of the method as it's run here weren't blind: the calculation, and our rules for which values count, were refined after results on those cases had been seen, though nothing was fitted to them."}, "values": {"host_band_gap_eV": 3.71, "stable_charges": [3, 2, 1, 0, -1], "transition_levels": [{"charges": "+3/+2", "above_valence_band_eV": 0.36, "below_conduction_band_eV": 3.35}, {"charges": "+2/+1", "above_valence_band_eV": 0.97, "below_conduction_band_eV": 2.74}, {"charges": "+1/0", "above_valence_band_eV": 1.94, "below_conduction_band_eV": 1.77}, {"charges": "0/-1", "above_valence_band_eV": 3.53, "below_conduction_band_eV": 0.17}], "capture_of_a_carrier": {"charge_before": 2, "captures": "electron", "zero_phonon_line_eV": 2.74, "relaxation_energy_eV": 0.28, "mean_phonon_energy_meV": 31, "huang_rhys_factor": 9.2, "classical_barrier_to_nonradiative_capture_eV": 5.3, "emission_peak_if_radiative_eV": 2.45, "emission_width_at_300_K_eV": 0.3}}}}, "agreement": "The functionals r²SCAN, HSE06 and DD-RSH-CAM agree that this defect can turn positive (a donor level) or negative (an acceptor level), and that it is stable at a charge of +3, +2, +1, 0 and −1. A level counts here however deep it is, and needn't dope the crystal. Of the levels that can be compared, (+1/0) differs most: r²SCAN, HSE06 and DD-RSH-CAM put it 66%, 61% and 52% of the way up their gaps, and differ by 14% of the gap. These results aren't independent: the hybrids start from r²SCAN's structures and spins, or from each other's, and try no other charge, and r²SCAN takes HSE06's band edges.", "formation_energy_from_the_elements_in_mid_gap": {"about": "The guest comes from its element at 0 K, and any atom that it replaces returns to its own, so no compound limits their chemical potentials. The Fermi level is in the middle of HSE06's gap, and each method has its own lowest charge there. The elements have r²SCAN's structures and magnetic orders in each method, but for weak moments and moves worth under 0.05 eV, and any change that r²SCAN found in a larger supercell is added in each. Unless it's noted otherwise, the r²SCAN and rev-vdW-DF2 values are VASP's, shifted by our DFT code's difference from it on single points in r²SCAN. The HSE06 value comes from the same code and supercells as its levels, with no dispersion forces. The rev-vdW-DF2 value comes from single points in VASP on r²SCAN's structures and spins, at each charge within 0.5 eV of the lowest in r²SCAN. HSE06's and rev-vdW-DF2's formation energies haven't been checked against measurements. HSE06's value rests on elemental Re, and a hybrid is poorly suited to a metal with partly filled d bands.", "r²SCAN": {"program": "VASP, shifted towards our DFT code", "charge": 1, "energy_eV": 4.22}, "HSE06": {"program": "our DFT code", "charge": 1, "energy_eV": 4.16, "by_charge_with_fermi_level_at_valence_band_top_eV": {"+3": 1.87, "+2": 1.96, "+1": 2.64, "0": 4.5, "−1": 7.49}}, "rev-vdW-DF2": {"program": "VASP, shifted towards our DFT code", "charge": 1, "energy_eV": 4.3}, "agreement": {"on_the_sign": "they agree", "spread_eV": 0.14, "spread_as_percent_of_the_mean_size": 3}}, "explaining_quantities": {"about": "These are for the first supercell, and the charges that came out stable, except those whose energy is only an estimate. Each functional relaxes from the last one's structure, and stops once it's predicted to gain under 8 meV more (16 in r²SCAN, after its first step), so distances may be a few hundredths of an Å off its own minimum, or still the last one's. One k-point can split bonds that should be equal, by as much as 6% for a soft centre in a narrow gap, and so a splitting of that size doesn't show a real distortion. A guest's move off its site may be false too. Orbitals are Kohn–Sham ones at the supercell's one k-point, which misses the band edges, and count from that functional's own valence-band top with no correction for the cell's charge, so they aren't transition levels. The nearest atoms needn't all be bonded.", "host_band_edges_on_r²SCAN's_structure_with_the_mean_potentials_aligned": {"r²SCAN": {"valence_band_top_eV": 0.0, "conduction_band_bottom_eV": 2.4}, "HSE06": {"valence_band_top_eV": -0.42, "conduction_band_bottom_eV": 2.62}}, "host_static_permittivity_in_r²SCAN_principal_values": [8.8, 8.8, 8.8], "r²SCAN": {"moments_and_shares": "within VASP's atomic spheres", "nearest_atoms_of_the_replaced_atom_Å": {"S": [2.34, 2.34, 2.34], "Se": [2.42]}, "by_charge": {"+3": {"no_atom_moved_in_this_functional": true, "nearest_atoms_Å": {"S": [2.24, 2.24, 2.24], "Se": [2.35]}, "guest_off_its_site_Å": 0.02, "largest_move_of_a_host_atom_Å": 0.17, "the_cell's_moment_μB": 2, "moment_on_the_guest_μB": 1.34, "highest_filled_orbital": {"eV": -0.44, "percent_on_the_guest": 39}, "lowest_empty_orbital": {"eV": 0.58, "percent_on_the_guest": 66}}, "+2": {"nearest_atoms_Å": {"S": [2.27, 2.28, 2.29], "Se": [2.39]}, "guest_off_its_site_Å": 0.04, "largest_move_of_a_host_atom_Å": 0.13, "the_cell's_moment_μB": 1, "moment_on_the_guest_μB": 0.72, "highest_filled_orbital": {"eV": 0.45, "percent_on_the_guest": 68}, "lowest_empty_orbital": {"eV": 0.84, "percent_on_the_guest": 70}}, "+1": {"nearest_atoms_Å": {"S": [2.31, 2.31, 2.31], "Se": [2.42]}, "guest_off_its_site_Å": 0.01, "largest_move_of_a_host_atom_Å": 0.06, "the_cell's_moment_μB": 0, "highest_filled_orbital": {"eV": 0.77, "percent_on_the_guest": 71}, "lowest_empty_orbital": {"eV": 2.0, "percent_on_the_guest": 67}}, "0": {"is_settled": false, "nearest_atoms_Å": {"S": [2.44, 2.44, 2.44], "Se": [2.66]}, "guest_off_its_site_Å": 0.25, "largest_move_of_a_host_atom_Å": 0.16, "the_cell's_moment_μB": 5, "moment_on_the_guest_μB": 3.66, "highest_filled_orbital": {"eV": 1.02, "percent_on_the_guest": 58}, "lowest_empty_orbital": {"eV": 2.56, "percent_on_the_guest": 83}}, "-1": {"nearest_atoms_Å": {"S": [2.38, 2.39, 2.45], "Zn": [2.77, 2.77], "Se": [2.82]}, "guest_off_its_site_Å": 0.56, "largest_move_of_a_host_atom_Å": 0.59, "the_cell's_moment_μB": 4, "moment_on_the_guest_μB": 3.05, "highest_filled_orbital": {"eV": 1.28, "percent_on_the_guest": 35}, "lowest_empty_orbital": {"eV": 2.5, "percent_on_the_guest": 73}}}}, "HSE06": {"moments_and_shares": "Hirshfeld's and Voronoi's, in our DFT code", "nearest_atoms_of_the_replaced_atom_Å": {"S": [2.34, 2.34, 2.34], "Se": [2.42]}, "by_charge": {"+3": {"nearest_atoms_Å": {"S": [2.23, 2.23, 2.23], "Se": [2.36]}, "guest_off_its_site_Å": 0.02, "largest_move_of_a_host_atom_Å": 0.18, "the_cell's_moment_μB": 2, "moment_on_the_guest_μB": 1.26, "highest_filled_orbital": {"eV": -0.44, "percent_on_the_guest": 25}, "lowest_empty_orbital": {"eV": 1.31, "percent_on_the_guest": 51}}, "+2": {"nearest_atoms_Å": {"S": [2.25, 2.26, 2.26], "Se": [2.38]}, "guest_off_its_site_Å": 0.04, "largest_move_of_a_host_atom_Å": 0.12, "the_cell's_moment_μB": 1, "moment_on_the_guest_μB": 0.69, "highest_filled_orbital": {"eV": 0.33, "percent_on_the_guest": 48}, "lowest_empty_orbital": {"eV": 1.6, "percent_on_the_guest": 55}}, "+1": {"nearest_atoms_Å": {"S": [2.28, 2.29, 2.29], "Se": [2.41]}, "guest_off_its_site_Å": 0.02, "largest_move_of_a_host_atom_Å": 0.06, "the_cell's_moment_μB": 0, "highest_filled_orbital": {"eV": 0.7, "percent_on_the_guest": 53}, "lowest_empty_orbital": {"eV": 2.79, "percent_on_the_guest": 47}}, "0": {"nearest_atoms_Å": {"S": [2.41, 2.41, 2.42], "Se": [2.62]}, "guest_off_its_site_Å": 0.23, "largest_move_of_a_host_atom_Å": 0.13, "the_cell's_moment_μB": 5, "moment_on_the_guest_μB": 3.73, "highest_filled_orbital": {"eV": 1.09, "percent_on_the_guest": 44}, "lowest_empty_orbital": {"eV": 3.44, "percent_on_the_guest": 64}}, "-1": {"nearest_atoms_Å": {"S": [2.37, 2.38, 2.44], "Se": [2.78], "Zn": [2.81, 2.81]}, "guest_off_its_site_Å": 0.54, "largest_move_of_a_host_atom_Å": 0.58, "the_cell's_moment_μB": 4, "moment_on_the_guest_μB": 3.08, "highest_filled_orbital": {"eV": 1.57, "percent_on_the_guest": 26}, "lowest_empty_orbital": {"eV": 3.4, "percent_on_the_guest": 55}}}}, "DD-RSH-CAM": {"moments_and_shares": "Hirshfeld's and Voronoi's, in our DFT code", "nearest_atoms_of_the_replaced_atom_Å": {"S": [2.34, 2.34, 2.34], "Se": [2.42]}, "by_charge": {"+3": {"nearest_atoms_Å": {"S": [2.22, 2.22, 2.22], "Se": [2.35]}, "guest_off_its_site_Å": 0.03, "largest_move_of_a_host_atom_Å": 0.17, "the_cell's_moment_μB": 2, "moment_on_the_guest_μB": 1.34, "highest_filled_orbital": {"eV": -0.54, "percent_on_the_guest": 17}, "lowest_empty_orbital": {"eV": 1.94, "percent_on_the_guest": 51}}, "+2": {"nearest_atoms_Å": {"S": [2.25, 2.26, 2.26], "Se": [2.38]}, "guest_off_its_site_Å": 0.04, "largest_move_of_a_host_atom_Å": 0.12, "the_cell's_moment_μB": 1, "moment_on_the_guest_μB": 0.72, "highest_filled_orbital": {"eV": 0.27, "percent_on_the_guest": 46}, "lowest_empty_orbital": {"eV": 2.26, "percent_on_the_guest": 55}}, "+1": {"nearest_atoms_Å": {"S": [2.28, 2.29, 2.29], "Se": [2.41]}, "guest_off_its_site_Å": 0.02, "largest_move_of_a_host_atom_Å": 0.05, "the_cell's_moment_μB": 0, "highest_filled_orbital": {"eV": 0.63, "percent_on_the_guest": 51}, "lowest_empty_orbital": {"eV": 3.45, "percent_on_the_guest": 46}}, "0": {"nearest_atoms_Å": {"S": [2.42, 2.42, 2.42], "Se": [2.61]}, "guest_off_its_site_Å": 0.21, "largest_move_of_a_host_atom_Å": 0.14, "the_cell's_moment_μB": 5, "moment_on_the_guest_μB": 3.83, "highest_filled_orbital": {"eV": 1.07, "percent_on_the_guest": 41}, "lowest_empty_orbital": {"eV": 4.3, "percent_on_the_guest": 60}}, "-1": {"nearest_atoms_Å": {"S": [2.38, 2.39, 2.46], "Se": [2.77], "Zn": [2.84, 2.85]}, "guest_off_its_site_Å": 0.53, "largest_move_of_a_host_atom_Å": 0.53, "the_cell's_moment_μB": 4, "moment_on_the_guest_μB": 3.24, "highest_filled_orbital": {"eV": 1.91, "percent_on_the_guest": 27}, "lowest_empty_orbital": {"eV": 4.29, "percent_on_the_guest": 52}}}}}, "structure": {"host": {"relaxed_in": "r²SCAN", "relaxed_by": "our DFT code", "cell": {"a": 5.459}, "sites": [["Zn", "4e", 0.2564, 0.2564, 0.2564], ["Se", "1a", 0, 0, 0], ["S", "3c", 0, 0.5, 0.5]], "starting_structure": "an ordered model of a disordered alloy, made by putting other elements into a structure from the Materials Project or the Crystallography Open Database and relaxing it with the learned potential PET-OMat"}, "defect_in_r²SCAN": {"supercell_vectors_Å": [[-5.459, -5.459, 5.459], [-5.459, 5.459, 5.459], [-5.459, 0.0, -10.918]], "the_16_nearest_atoms_from_the_guest_by_charge_Å": {"+3": [["S", -1.35, 1.26, 1.26], ["S", 1.26, -1.35, 1.27], ["S", 1.26, 1.27, -1.35], ["Se", -1.37, -1.34, -1.36], ["Zn", 0.09, 2.71, 2.71], ["Zn", 2.71, 2.72, 0.1], ["Zn", 2.73, 0.11, 2.72], ["Zn", -0.14, 2.71, -2.89], ["Zn", 2.72, -2.89, -0.1], ["Zn", 2.71, -0.11, -2.91], ["Zn", -0.1, -2.89, 2.73], ["Zn", -2.91, 2.72, -0.13], ["Zn", -2.92, -0.11, 2.73], ["Zn", 0.04, -2.86, -2.89], ["Zn", -2.9, -2.86, 0.06], ["Zn", -2.9, 0.1, -2.88]], "+2": [["S", 1.28, -1.38, 1.28], ["S", 1.28, 1.32, -1.36], ["S", -1.38, 1.32, 1.26], ["Se", -1.4, -1.37, -1.37], ["Zn", 0.03, 2.7, 2.68], ["Zn", 2.67, 2.72, 0.05], ["Zn", 2.7, 0.09, 2.71], ["Zn", 2.7, -2.85, -0.07], ["Zn", -0.1, 2.69, -2.86], ["Zn", -0.08, -2.85, 2.7], ["Zn", 2.69, -0.07, -2.89], ["Zn", -2.88, 2.7, -0.1], ["Zn", -2.89, -0.06, 2.69], ["Zn", 0.0, -2.82, -2.86], ["Zn", -2.89, -2.82, 0.03], ["Zn", -2.89, 0.07, -2.87]], "+1": [["S", -1.38, 1.3, 1.31], ["S", 1.31, -1.38, 1.31], ["S", 1.32, 1.3, -1.39], ["Se", -1.39, -1.41, -1.39], ["Zn", 0.03, 2.67, 2.68], ["Zn", 2.68, 2.68, 0.03], ["Zn", 2.69, 0.01, 2.69], ["Zn", -2.84, 2.66, -0.05], ["Zn", -0.05, 2.67, -2.83], ["Zn", -2.84, -0.05, 2.68], ["Zn", 2.69, -0.05, -2.84], ["Zn", -0.02, -2.84, 2.69], ["Zn", 2.68, -2.85, -0.02], ["Zn", -2.83, 0.02, -2.82], ["Zn", -2.83, -2.83, 0.02], ["Zn", 0.01, -2.84, -2.83]], "0, not settled": [["S", -1.66, 1.26, 1.26], ["S", 1.26, 1.26, -1.66], ["S", 1.26, -1.66, 1.26], ["Se", -1.54, -1.52, -1.54], ["Zn", 2.52, 2.52, -0.14], ["Zn", -0.14, 2.52, 2.53], ["Zn", 2.53, -0.14, 2.53], ["Zn", -2.99, -0.16, 2.55], ["Zn", 2.55, -0.16, -2.99], ["Zn", 2.55, -2.99, -0.16], ["Zn", -0.17, 2.55, -3.0], ["Zn", -0.16, -2.99, 2.56], ["Zn", -3.0, 2.55, -0.17], ["Zn", -2.93, -2.93, -0.15], ["Zn", -0.16, -2.94, -2.94], ["Zn", -2.96, -0.14, -2.94]], "-1": [["S", -1.92, 1.09, 0.9], ["S", 1.14, -1.92, 0.87], ["S", 1.16, 1.08, -1.86], ["Zn", 0.05, 2.0, 1.92], ["Zn", 2.02, 0.03, 1.91], ["Se", -1.59, -1.58, -1.71], ["Zn", 2.48, 2.44, -0.46], ["Zn", -0.26, -3.16, 2.24], ["Zn", -3.14, -0.32, 2.26], ["Zn", -0.26, 2.37, -3.22], ["Zn", -3.19, 2.45, -0.48], ["Zn", 2.44, -0.36, -3.21], ["Zn", 2.51, -3.14, -0.56], ["S", 1.13, 3.82, 0.87], ["S", 3.85, 1.08, 0.86], ["S", 1.11, 1.09, 3.81]]}}}, "notes": {"on all the methods": ["Charges from +5 to −3 were calculated, in a supercell of 48 atoms whose images lie 9.5 Å apart. There, at one mean-value k-point, away from Γ, VASP relaxed 92 defect structures with PBEsol, and then, with r²SCAN, the best at each charge that the defect held. A relaxation stops, often at its first step in the second functional, once it is predicted to gain under 4 meV more in the first or 8 meV in the second (16 after its first step), and that gain is counted. One that runs out of steps may have up to 50 meV left. The size correction (after Kumagai and Oba) uses a static permittivity of 8.8. Of the structures in PBEsol, 32 began from random distortions, at charges of +3, +2, +1, 0, −1 and −2. Where PBEsol left other forms near the best there, the lowest few were relaxed in r²SCAN too. Last, six in PBEsol began from the best structure of a nearby charge, which led to a lower state at a charge of −1 and −3. That stage, with its finds carried to nearby charges, lowered the first supercell's own state by 0.42 eV at −1 and 0.17 eV at −3.", "Only the nearest neighbours are listed, so longer bonds may be left out.", "Every value leaves out spin–orbit coupling, which in r²SCAN narrows the host's gap by 0.05 eV (2%). It is strong in the 5d shell of Re, so any level or spin that involves that shell is less sure.", "The host was relaxed with its symmetry kept. On a coarser k-mesh that both codes took, VASP's gap with the supercell's PAW files differs from our DFT code's in HSE06 by −0.020 eV (−0.7%), and in DD-RSH-CAM by −0.018 eV (−0.5%).", "DD-RSH-CAM's share of exact exchange comes from the electronic permittivity in r²SCAN, and wasn't made self-consistent. Fitted to the screening in the random-phase approximation on r²SCAN's bands, its inverse range is 1.28 Å⁻¹.", "The search can still miss a lower structure. In 91 settled defects of a random sample, twelve further random starting structures at each charge that they held lowered the least energy at some Fermi level by over 0.1 eV in 11, in r²SCAN's first supercell. The median of those falls was 0.4 eV (17% of the gap), and the largest 1.9 eV. Counting unstable charges too, 27 of 424 states fell by over 0.1 eV. This record's values include no such further random structures.", "At a charge of −1 and −3, the search's last stage replaced its earlier state, for a gain of under 0.5 eV. That earlier state could still be the lower in a larger supercell or a hybrid.", "To scale any error here, 0.1 eV is 3.3% of this crystal's gap in HSE06. The tests and other runs of ours that the methods' notes cite mostly used earlier builds of the programs."], "on r²SCAN": ["Aligned by the mean electrostatic potential, HSE06's valence-band top lies 0.42 eV below r²SCAN's, and its conduction-band bottom 0.22 eV above r²SCAN's, whose gap is 2.40 eV with the supercell's settings. Unless it is said below, a deep level stays put while those edges move, so its depth changes by that edge's shift.", "With r²SCAN, VASP also relaxed the states that are stable or nearly so in a larger supercell, of 96 atoms whose images lie 13.4 Å apart, and corrected them likewise. That changed their energies by −0.18 eV at +3, −0.10 eV at +2, −0.06 eV at +1, −0.02 eV at 0, +0.01 eV at −1 and +0.08 eV at −2. The results include those changes, while the structures and the relaxation that follows a capture are the first cell's. Any other charge takes the change of the nearest one that was repeated. Counting from the valence-band top, the first cell alone gave (+3/+2) at 0.13 eV; (+2/+1) at 0.72 eV; (+1/0) at 1.98 eV; (0/−1) at 2.80 eV.", "At a charge of +3, with two unpaired electrons and 78% of the atoms' spin on one Re, it has 3 S at 2.24 Å and 1 Se at 2.35 Å, where Zn had 3 S at 2.34 Å and 1 Se at 2.42 Å. At a charge of +2, with one unpaired electron and 82% of the atoms' spin on one Re, it has 3 S at 2.28 Å and 1 Se at 2.39 Å, where Zn had 3 S at 2.34 Å and 1 Se at 2.42 Å. At a charge of +1, it has 3 S at 2.31 Å and 1 Se at 2.42 Å, where Zn had 3 S at 2.34 Å and 1 Se at 2.42 Å. At a charge of 0, with five unpaired electrons and 89% of the atoms' spin on one Re, it has 3 S at 2.44 Å and 1 Se at 2.66 Å, where Zn had 3 S at 2.34 Å and 1 Se at 2.42 Å, and lies 0.3 Å off the site. At a charge of −1, with four unpaired electrons and 88% of the atoms' spin on one Re, it has 3 S at 2.38 to 2.45 Å, 2 Zn at 2.77 Å and 1 Se at 2.82 Å, where Zn had 3 S at 2.34 Å and 1 Se at 2.42 Å, and lies 0.6 Å off the site.", "At a charge of +2 the defect can capture an electron from the conduction-band bottom, which frees 2.28 eV. The atoms then move, by 1.7 amu^½ Å in mass-weighted distance, and give 0.24 eV to phonons, so the emission peaks at 2.03 eV. Of that relaxation, 0.10 eV is the correction for the cell's size, mostly for the ions' polarisation beyond it. The motion and its forces are only those within the cell. By the forces that set off that motion, the phonons' mean energy is 26 meV, and so the Huang–Rhys factor is 9.3. That makes the band 0.19 eV wide at half its height in the cold, and 0.28 eV at 300 K. The two states' parabolas cross 4.2 eV up, which is the classical barrier to capture without light. Any error in HSE06's gap passes into these energies. Stiff modes rule the phonons' mean energy, so the Huang–Rhys factor is a lower bound. This isn't the light of a transition within Re's own d or f shells, which wasn't calculated. In our tests of an earlier version of this method in GaN, emission peaks were 0.15 to 0.9 eV too low, or 4 to 26% of its gap.", "Where Re has a partly filled d or f shell, its levels are less sure, since r²SCAN misplaces such a shell. The spin isn't settled, since in the first supercell, with one unpaired electron the charge of 0 lies only about 0.15 eV higher than with five. That near the valence-band top, and at so high a charge, (+3/+2) may not lie in the gap at all, given the error of the correction for the cell's size.", "With the Fermi level at the valence-band top, the formation energy is 3.70 eV at a charge of +5. By these runs that charge is never stable, and in a larger cell the defect may not keep it.", "At a charge of +4, −2 and −3, where it isn't stable, the last carriers may be the band's own, which only so small a cell holds near the defect. The size correction reaches 3.3 eV in the first supercell, so the energy at a charge of +4 and +3 is less sure. The level (+3/+2) lies inside r²SCAN's own valence band, and would leave the gap if it moved with that edge to HSE06's. The level (0/−1) lies inside r²SCAN's own conduction band, and would leave the gap if it moved with that edge to HSE06's. HSE06 often makes so wide a gap too narrow, by a few tenths of an eV or, in the widest, by over 2 eV, so levels may lie further from one edge or both than is given, and one just inside the true gap may be missed. The edges' error also passes into the formation energies of charged states, and of those with a shallow or localised carrier.", "The formation energies count from the elements at 0 K, and not from a real growth, since a compound that limits that is held out so that predictions can be checked on it. So they don't tell how readily the defect forms, and may be below zero."], "on HSE06": ["Our DFT code then relaxed the perfect cell and 16 of the defect's structures in HSE06, on the same lattice. The perfect cell's atoms hardly moved. The valence-band top and the gap of 3.03 eV are HSE06's by our DFT code for the crystal's own cell, whose atoms were relaxed likewise, but on a k-mesh and with its symmetry kept. That hardly changed the gap.", "At each structure's end our DFT code searched for a lower electronic state, with the net spin free. The atoms were held in that search, so it can miss a state that is lower only once they have moved. For the states that count it found none more than 0.03 eV lower.", "At a charge of −2 the defect was also relaxed from the structure and spin that it has in DD-RSH-CAM, which gave no clearly lower state that it holds tightly.", "With r²SCAN, VASP also relaxed the states that are stable or nearly so in a larger supercell, of 96 atoms whose images lie 13.4 Å apart, and corrected them likewise. That changed their energies by −0.18 eV at +3, −0.10 eV at +2, −0.06 eV at +1, −0.02 eV at 0, +0.01 eV at −1 and +0.08 eV at −2. HSE06 wasn't run in that cell, and its energies at those charges are given the same changes. Any other charge takes the change of the nearest one that was repeated.", "As the Fermi level rises through the gap, the defect's charge goes from +3 to +2, then +1, then 0, then −1. (+3/+2) lies 0.09 eV above the valence-band top and 2.94 eV below the conduction-band bottom. (+2/+1) lies 0.68 eV above the valence-band top and 2.36 eV below the conduction-band bottom. (+1/0) lies 1.86 eV above the valence-band top and 1.18 eV below the conduction-band bottom. (0/−1) lies 2.99 eV above the valence-band top and 0.04 eV below the conduction-band bottom.", "Counting from the valence-band top, the study from r²SCAN's energies, in the same gap, has (+3/+2) at 0.21 eV; (+2/+1) at 0.76 eV; (+1/0) at 2.01 eV; (0/−1) at 2.83 eV.", "At a charge of +3, with two unpaired electrons and 63% of the atoms' spin on one Re, it has 3 S at 2.23 Å and 1 Se at 2.36 Å, where Zn had 3 S at 2.34 Å and 1 Se at 2.42 Å. At a charge of +2, with one unpaired electron and 68% of the atoms' spin on one Re, it has 3 S at 2.26 Å and 1 Se at 2.38 Å, where Zn had 3 S at 2.34 Å and 1 Se at 2.42 Å. At a charge of +1, it has 3 S at 2.29 Å and 1 Se at 2.41 Å, where Zn had 3 S at 2.34 Å and 1 Se at 2.42 Å. At a charge of 0, with five unpaired electrons and 75% of the atoms' spin on one Re, it has 3 S at 2.41 Å and 1 Se at 2.62 Å, where Zn had 3 S at 2.34 Å and 1 Se at 2.42 Å. At a charge of −1, with four unpaired electrons and 76% of the atoms' spin on one Re, it has 3 S at 2.37 to 2.44 Å, 1 Se at 2.78 Å and 2 Zn at 2.81 Å, where Zn had 3 S at 2.34 Å and 1 Se at 2.42 Å, and lies 0.5 Å off the site.", "The defect's own relaxation in HSE06 gained 0.03 eV at +5, 0.04 eV at +4, 0.01 eV at +3, 0.02 eV at +2, 0.02 eV at +1, 0.02 eV at 0, 0.01 eV at −1, 0.03 eV at −2 and 0.03 eV at −3.", "At a charge of +2 the defect can capture an electron from the conduction-band bottom, which frees 2.36 eV. The atoms then move, by 1.7 amu^½ Å in mass-weighted distance, and give 0.27 eV to phonons, so the emission peaks at 2.08 eV. Of that relaxation, 0.10 eV is the correction for the cell's size, mostly for the ions' polarisation beyond it. The motion and its forces are only those within the cell. By the forces that set off that motion, the phonons' mean energy is 30 meV, and so the Huang–Rhys factor is 9.0. That makes the band 0.21 eV wide at half its height in the cold, and 0.30 eV at 300 K. The two states' parabolas cross 4.0 eV up, which is the classical barrier to capture without light. Any error in HSE06's gap passes into these energies. Stiff modes rule the phonons' mean energy, so the Huang–Rhys factor is a lower bound. This isn't the light of a transition within Re's own d or f shells, which wasn't calculated. This hybrid's light, as it's calculated here, wasn't checked against measurement.", "Where Re has a partly filled d or f shell, its levels are less sure, since its starting structures and spins come from semilocal functionals, and a hybrid too can misplace such a shell. That near the valence-band top, and at so high a charge, (+3/+2) may not lie in the gap at all, given the error of the correction for the cell's size.", "The level (0/−1) lies so near the conduction-band bottom that the charge −1 may not be stable. HSE06 often makes so wide a gap too narrow, by a few tenths of an eV or, in the widest, by over 2 eV, so levels may lie further from one edge or both than is given, and one just inside the true gap may be missed."], "on DD-RSH-CAM": ["Our DFT code then relaxed the perfect cell and 17 of the defect's structures in DD-RSH-CAM, on the same lattice. The perfect cell's atoms hardly moved. The valence-band top and the gap of 3.71 eV are DD-RSH-CAM's by our DFT code for the crystal's own cell, whose atoms were relaxed likewise, but on a k-mesh and with its symmetry kept. That widened the gap by 0.01 eV. DD-RSH-CAM's share of exact exchange falls from 100% at short range to 18% at long range, which is the inverse of the crystal's electronic permittivity, and is half way between at 0.4 Å.", "At each structure's end our DFT code searched for a lower electronic state, with the net spin free. The atoms were held in that search, so it can miss a state that is lower only once they have moved. At a charge of −2 the state that counts is that search's, with three unpaired electrons, and lies 0.22 eV below the state with one unpaired electron from which the search began, which is part of its gain on relaxing.", "At a charge of −2 the defect was also relaxed from the structure and spin that it has in HSE06, which gave no clearly lower state that it holds tightly.", "With r²SCAN, VASP also relaxed the states that are stable or nearly so in a larger supercell, of 96 atoms whose images lie 13.4 Å apart, and corrected them likewise. That changed their energies by −0.18 eV at +3, −0.10 eV at +2, −0.06 eV at +1, −0.02 eV at 0, +0.01 eV at −1 and +0.08 eV at −2. DD-RSH-CAM wasn't run in that cell, and its energies at those charges are given the same changes. Any other charge takes the change of the nearest one that was repeated.", "As the Fermi level rises through the gap, the defect's charge goes from +3 to +2, then +1, then 0, then −1. (+3/+2) lies 0.36 eV above the valence-band top and 3.35 eV below the conduction-band bottom. (+2/+1) lies 0.97 eV above the valence-band top and 2.74 eV below the conduction-band bottom. (+1/0) lies 1.94 eV above the valence-band top and 1.77 eV below the conduction-band bottom. (0/−1) lies 3.53 eV above the valence-band top and 0.17 eV below the conduction-band bottom.", "Counting from the valence-band top, the study from r²SCAN's energies, in HSE06's gap of 3.0 eV, has (+3/+2) at 0.21 eV; (+2/+1) at 0.76 eV; (+1/0) at 2.01 eV; (0/−1) at 2.83 eV. That puts (+3/+2) 2.82 eV, (+2/+1) 2.28 eV, (+1/0) 1.02 eV and (0/−1) 0.20 eV below HSE06's conduction-band bottom.", "At a charge of +3, with two unpaired electrons and 67% of the atoms' spin on one Re, it has 3 S at 2.22 Å and 1 Se at 2.35 Å, where Zn had 3 S at 2.34 Å and 1 Se at 2.42 Å. At a charge of +2, with one unpaired electron and 73% of the atoms' spin on one Re, it has 3 S at 2.26 Å and 1 Se at 2.38 Å, where Zn had 3 S at 2.34 Å and 1 Se at 2.42 Å. At a charge of +1, it has 3 S at 2.29 Å and 1 Se at 2.41 Å, where Zn had 3 S at 2.34 Å and 1 Se at 2.42 Å. At a charge of 0, with five unpaired electrons and 77% of the atoms' spin on one Re, it has 3 S at 2.42 Å and 1 Se at 2.61 Å, where Zn had 3 S at 2.34 Å and 1 Se at 2.42 Å. At a charge of −1, with four unpaired electrons and 78% of the atoms' spin on one Re, it has 3 S at 2.38 to 2.46 Å, 1 Se at 2.77 Å and 2 Zn at 2.85 Å, where Zn had 3 S at 2.34 Å and 1 Se at 2.42 Å, and lies 0.5 Å off the site.", "The defect's own relaxation in DD-RSH-CAM gained 0.05 eV at +5, 0.05 eV at +4, 0.02 eV at +3, 0.03 eV at +2, 0.03 eV at +1, 0.02 eV at 0, 0.05 eV at −1, 0.29 eV at −2 and 0.06 eV at −3.", "At a charge of +2 the defect can capture an electron from the conduction-band bottom, which frees 2.74 eV. The atoms then move, by 1.7 amu^½ Å in mass-weighted distance, and give 0.28 eV to phonons, so the emission peaks at 2.45 eV. Of that relaxation, 0.11 eV is the correction for the cell's size, mostly for the ions' polarisation beyond it. The motion and its forces are only those within the cell. By the forces that set off that motion, the phonons' mean energy is 31 meV, and so the Huang–Rhys factor is 9.2. That makes the band 0.22 eV wide at half its height in the cold, and 0.30 eV at 300 K. The two states' parabolas cross 5.3 eV up, which is the classical barrier to capture without light. Any error in DD-RSH-CAM's gap passes into these energies. Stiff modes rule the phonons' mean energy, so the Huang–Rhys factor is a lower bound. This isn't the light of a transition within Re's own d or f shells, which wasn't calculated. This hybrid's light, as it's calculated here, wasn't checked against measurement.", "Where Re has a partly filled d or f shell, its levels are less sure, since its starting structures and spins come from semilocal functionals, and a hybrid too can misplace such a shell."]}, "run_times": ["HSE06 single point, with a search for lower states, in our DFT code, 2 runs (48 atoms): 68 to 123 s each on 8 vCPUs (AMD EPYC).", "HSE06 relaxation, with a search for lower states, in our DFT code, 17 runs (48 atoms): 52 to 1,807 s each on 8 vCPUs (AMD EPYC, Intel Xeon).", "HSE06 band edges of the host in our DFT code, 2 runs (8 atoms): 10 s each on 16 vCPUs (Intel Xeon).", "HSE06 relaxation of the host's own cell in our DFT code (8 atoms): 12 s on 8 vCPUs (AMD EPYC).", "DD-RSH-CAM single point, with a search for lower states, in our DFT code, 2 runs (48 atoms): 90 to 678 s each on 8 vCPUs (AMD EPYC, Intel Xeon).", "DD-RSH-CAM relaxation, with a search for lower states, in our DFT code, 18 runs (48 atoms): 73 to 4,372 s each on 8 vCPUs (AMD EPYC, Intel Xeon).", "DD-RSH-CAM band edges of the host in our DFT code, 2 runs (8 atoms): 15 to 16 s each on 16 vCPUs (AMD EPYC, Intel Xeon).", "DD-RSH-CAM relaxation of the host's own cell in our DFT code (8 atoms): 11 s on 8 vCPUs (AMD EPYC).", "HSE06 single point of a reference in our DFT code, 2 runs (2 atoms): 20 to 24 s each on 8 vCPUs (AMD EPYC).", "r²SCAN single point, with a search for lower states, in our DFT code, 6 runs (48 atoms): 29 to 332 s each on 8 vCPUs (AMD EPYC, Intel Xeon).", "r²SCAN single point of a reference in our DFT code, 2 runs (2 atoms): 4 to 17 s each on 8 vCPUs (AMD EPYC, Intel Xeon).", "G₀W₀ of the host in our DFT code (8 atoms): 8 s on 16 vCPUs (AMD EPYC).", "G₀W₀ of a doped supercell in our DFT code (48 atoms): 52 s on 16 vCPUs (AMD EPYC)."]}